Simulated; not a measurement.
{"formula": "BaAsSe3", "space_group": "P2_1/c", "property": "dielectric response", "method": {"name": "r²SCAN perturbation theory for the field, and r²SCAN+rVV10 finite displacements for the vibrations, at 0 K", "program": "dft", "known_error": "In our tests against measurements, in r²SCAN, electronic permittivities of main-group and closed-shell compounds were typically 4% too high (65 crystals), and static ones under 20 were 4% off (85, mostly measured at room temperature)."}, "notes": ["The indices and the reflectance, at normal incidence, hold well below the gap and above the vibrations, and the polarisability is by Clausius and Mossotti's relation. A single permittivity is a mean over directions, and the single index and the reflectance follow from the mean electronic permittivity. The principal indices are listed lowest first, and the birefringence is their spread.", "Tensors have x along a and y in the plane of a and b, and a Born tensor is that of the atom at its site's listed position, with a row for each direction of the field. An element's sites are numbered in the structure's order.", "The listed frequencies are harmonic, at Γ and transverse, with each degenerate set given once. Stability away from Γ wasn't calculated.", "The remaining notes are on the crystal's structure and ground state.", "The gap in r²SCAN+rVV10 is typically 20 to 30% too narrow, by our tests."], "values": {"static_permittivity": 10.2, "electronic_permittivity": 6.42, "ionic_permittivity": 3.8, "refractive_index": 2.53, "principal_refractive_indices": [2.504, 2.521, 2.575], "birefringence": 0.071, "reflectance_below_the_gap": 0.188, "electronic_polarisability_Å3_per_formula_unit": 23.1, "static_permittivity_tensor": [[10.8, 0, -0.4], [0, 9.62, 0], [-0.4, 0, 10.2]], "electronic_permittivity_tensor": [[6.36, 0, -0.03], [0, 6.27, 0], [-0.03, 0, 6.63]], "born_charges_e": [{"site": "Ba", "mean": 2.64, "tensor": [[2.69, 0.06, -0.14], [0.24, 2.55, -0.13], [0.04, -0.41, 2.69]]}, {"site": "As", "mean": 1.85, "tensor": [[1.92, -0.23, -0.33], [-0.16, 1.74, -0.14], [0.1, -0.21, 1.88]]}, {"site": "Se1", "mean": -1.47, "tensor": [[-1.43, 0.35, 0.31], [0.36, -1.83, -0.15], [0.18, -0.08, -1.15]]}, {"site": "Se2", "mean": -1.45, "tensor": [[-1.68, 0.1, 0.06], [-0.13, -1.22, -0.21], [-0.26, -0.55, -1.45]]}, {"site": "Se3", "mean": -1.57, "tensor": [[-1.5, -0.04, 0.1], [-0.18, -1.24, -0.29], [-0.07, 0.27, -1.97]]}], "infrared_active_frequencies_cm-1": [49, 49, 57, 63, 71, 75, 75, 80, 81, 84, 93, 99, 102, 102, 105, 114, 117, 130, 131, 138, 142, 226, 227, 305, 307, 315, 318], "permittivity_that_each_adds": [0.38, 0.02, 0.0, 0.24, 0.02, 0.13, 0.14, 0.42, 0.14, 0.3, 0.22, 0.01, 0.17, 0.16, 0.03, 0.0, 0.3, 0.0, 0.33, 0.07, 0.35, 0.06, 0.06, 0.12, 0.01, 0.04, 0.07], "other_optical_frequencies_cm-1": [45, 48, 52, 61, 62, 66, 67, 83, 87, 90, 92, 93, 104, 105, 106, 114, 118, 119, 128, 129, 140, 143, 194, 194, 289, 289, 303, 304, 311, 318], "highest_polar_longitudinal_frequency_cm-1": 324}, "structure": {"cell": {"a": 7.187, "b": 8.158, "c": 12.392, "beta": 124.15}, "sites": [["Ba", "4e", 0.207, 0.1025, 0.2495], ["As", "4e", 0.1257, 0.614, 0.067], ["Se", "4e", 0.1269, 0.1938, 0.9536], ["Se", "4e", 0.2936, 0.7083, 0.965], ["Se", "4e", 0.3602, 0.5047, 0.2722]], "relaxed_in": "r²SCAN+rVV10", "starting_structure": "a calculated one from the Alexandria database"}, "ground_state": {"method": "r²SCAN+rVV10", "program": "dft", "energy_above_hull_meV_per_atom": 11, "magnetic_order": "none"}, "notes_on_the_results": {"notes": ["Of the 3.80 that the ions add to the mean permittivity, 0.42 comes from the vibration at 80 cm⁻¹ (kinetic energy 47% Ba, 35% Se and 18% As), 0.38 from that at 49 cm⁻¹ (55% Se, 25% As and 20% Ba) and 0.35 from that at 142 cm⁻¹ (65% Se, 25% As and 11% Ba). The polar vibrations' mean frequency, weighted by what each adds and taken over inverse squares, is 84 cm⁻¹.", "The lowest optical vibration's kinetic energy is 48% Se and 48% Ba, and the highest one's 66% As and 34% Se.", "The structure's symmetry forbids piezoelectricity."]}, "run_times": {"this_property": ["r²SCAN+rVV10 finite-difference Γ-point phonons with their ground state (20 atoms, 24 k-points): 5.9 min on 16 vCPUs (Intel Xeon).", "r²SCAN DFPT permittivity and Born charges with their ground state (20 atoms, 24 k-points, further k-points of its own for the field's response): 40 s on 16 vCPUs (AMD EPYC).", "Together these used 1.7 vCPU-hours."]}}